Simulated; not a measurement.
{"formula": "La2NiPt4Si3", "space_group": "P-4m2", "property": "Bader charges", "method": {"name": "r²SCAN, with Bader's analysis of the density", "program": "our DFT code", "known_error": "In our tests on over 100 crystals, our DFT code's and VASP's mean charges of an element differed by 0.01 e in the median, and by about 0.3 e at most, in perchlorates, where our DFT code's match a calculation with all the electrons."}, "notes": ["Sites are numbered by element in the order of the structure's list, and are given only where an element's atoms differ by 0.05 e or more.", "A Bader charge is not an oxidation state: in a salt it's usually smaller, and in an alloy it also counts how the atoms share the space.", "Our own script averages the atoms' charges, and gives any maximum of the density on a bond between two like atoms of a non-metal or metalloid to those atoms.", "Electrons between the atoms, as in an electride, count as an atom's unless the density has a maximum there.", "The values leave out spin–orbit coupling."], "caution": "The crystal's structure or ground state is in some doubt; see the notes after the results.", "structure": {"cell": {"a": 4.279, "c": 9.913}, "sites": [["La", "2g", 0, 0.5, 0.2382], ["Ni", "1a", 0, 0, 0], ["Pt", "1c", 0.5, 0.5, 0.5], ["Pt", "1d", 0, 0, 0.5], ["Pt", "2g", 0, 0.5, 0.8705], ["Si", "1b", 0.5, 0.5, 0], ["Si", "2g", 0, 0.5, 0.6284]], "relaxed_in": "r²SCAN", "starting_structure": "a calculated one from the Alexandria database"}, "values": {"mean_charges_e": {"La": 1.66, "Ni": 0.07, "Pt": -1.39, "Si": 0.73}, "charges_of_unlike_sites_e": {"Pt1": -1.22, "Pt2": -1.23, "Pt3": -1.56, "Si1": 0.49, "Si2": 0.85}, "mean_basin_volumes_Å3": {"La": 19.9, "Ni": 12.6, "Pt": 22.9, "Si": 12.6}}, "ground_state": {"method": "r²SCAN", "program": "our DFT code", "energy_above_hull_meV_per_atom": 63, "magnetic_order": "ferromagnetic", "kind_of_order_is_decided_in_this_method": false}, "notes_on_the_results": {"notes": ["The remaining notes are on the crystal's structure and ground state.", "The magnetic order is undecided, since the lowest states are too close to rank with confidence. DFT often gives a metal weak moments that the real one lacks, so this one's may not be real."]}, "run_times": {"this_property": ["Our DFT code, r²SCAN single point with Bader charges (10 atoms, 486 k-points, spin-polarised): 57 s on 16 vCPUs (AMD EPYC)."]}}